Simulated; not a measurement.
{"formula": "Sr6SbP2I3", "space_group": "C2/m", "property": "relaxed structure and formation energy", "method": {"name": "r²SCAN+rVV10", "program": "dft"}, "notes": ["A learned potential took the relaxation's first steps, and DFT finished it. No distortion of lower symmetry was looked for, except any that an order of spins or orbitals brings, so the crystal may be unstable against one.", "The values with spin–orbit coupling rest on a further run, with no atom moved. All the others leave it out.", "The hull is built from a list of measured and predicted phases of these elements, in the same method. Most of those were relaxed by a learned potential and then loosely by DFT, which in a few left the potential's cell as it was.", "A label such as Sr1 counts that element's sites, in the structure's order.", "Our list of phases has no other structure of this formula, so none was compared.", "The gap in r²SCAN+rVV10 is typically 20 to 30% too narrow, by our tests."], "values": {"formation_energy_eV_per_atom": -1.639, "energy_above_hull_meV_per_atom": 10, "cohesive_energy_eV_per_atom": 3.8, "band_gap_eV": 1.66, "gap_is_direct": false, "least_direct_gap_eV": 1.72, "density_g_per_cm3": 4.21, "volume_Å3_per_atom": 35.86, "magnetic_order": "none", "formation_energy_with_spin_orbit_eV_per_atom": -1.632, "band_gap_with_spin_orbit_eV": 1.57, "least_direct_gap_with_spin_orbit_eV": 1.66, "dimensions_of_bonding": 3, "is_polar": false, "nearest_neighbours_Å": {"Sr–P": 3.03, "Sr–Sb": 3.21, "Sr–I": 3.44}, "neighbours": {"Sr1": "2 P at 3.03 Å, 1 Sb at 3.21 Å and 3 I (1 at 3.44 and 2 at 3.57 Å)", "Sr2": "2 P at 3.03 Å, 1 Sb at 3.21 Å and 3 I (1 at 3.45, 1 at 3.59 and 1 at 3.60 Å)", "Sb": "6 Sr at 3.21 Å [octahedron, angles 82 to 98°]", "P": "6 Sr at 3.03 Å", "I1": "6 Sr (2 at 3.44 and 4 at 3.59 Å)", "I2": "6 Sr (2 at 3.45, 2 at 3.57 and 2 at 3.60 Å)"}, "shortest_distances_of_other_pairs_Å": {"Sr–Sr": 3.93}, "lowest_mixture_of_other_formulas": [{"formula": "Sr2PI", "space_group": "R-3m", "share_of_atoms": 0.667, "formation_energy_eV_per_atom": -1.682, "structure_is_by_analogy": true}, {"formula": "Sr2SbI", "space_group": "C2/c", "share_of_atoms": 0.333, "formation_energy_eV_per_atom": -1.586, "structure_is_from": "OQMD"}], "energy_above_that_mixture_meV_per_atom": 10}, "structure": {"cell": {"a": 7.99, "b": 13.836, "c": 8.23, "beta": 108.9}, "sites": [["Sr", "4i", 0.2839, 0, 0.7997], ["Sr", "8j", 0.2424, 0.1754, 0.2008], ["Sb", "2a", 0, 0, 0], ["P", "4g", 0, 0.3333, 0], ["I", "2d", 0, 0.5, 0.5], ["I", "4h", 0, 0.1645, 0.5]], "relaxed_in": "r²SCAN+rVV10", "before_relaxation": {"source": "a calculated one from the Alexandria database", "space_group": "C2/m", "cell": {"a": 8.047, "b": 13.937, "c": 8.381, "beta": 108.66}, "sites": [["Sr", "4i", 0.2858, 0, 0.8022], ["Sr", "8j", 0.2418, 0.1759, 0.1981], ["Sb", "2a", 0, 0, 0], ["P", "4g", 0, 0.3334, 0], ["I", "2d", 0, 0.5, 0.5], ["I", "4h", 0, 0.1654, 0.5]]}}, "notes_on_the_results": {"notes": ["Through its 2 P and 3 I, each Sr shares edges with 8 Sr, and corners with 9 Sr (Sr–P/I–Sr 85 to 180°). That count leaves out Sb.", "The formation energy is relative to fcc Sr (ferromagnetic in r²SCAN+rVV10, unlike the real metal; the moments lower that metal by about 8 meV per Sr atom), rhombohedral Sb, black P (measured enthalpies usually start from red P or else from white P, which lies higher) and solid I₂.", "No moments survive from a start with parallel spins.", "The band gap is indirect, from Γ to the zone-boundary point k = (0.5, 0.5, −0.5). The least direct gap lies at the zone-boundary point k = (0, 1, 0). Here k is in the reciprocal axes of the conventional cell."], "on_the_method": {"known_error": "On compounds with a large volume per atom in our tests, it missed measured formation enthalpies by 0.06 eV per atom and volumes by 1.7% on average. Its competing phases and elements may have used any of our builds. Put on one zero, their energies agreed within 0.13 meV per atom in nine of ten, but about one magnetic run in fifty ended in another state."}}, "run_times": {"relaxation_and_ground_state": ["The learned potential PET-MAD, first guess at the structure, which DFT may not use (12 atoms): 13 s on 4 vCPUs (Intel Xeon).", "r²SCAN+rVV10 single point, 2 runs (12 atoms): 10 s (16 k-points) and 24 s (3×3×3 k-mesh, spin-polarised) on 4 vCPUs (Intel Xeon).", "r²SCAN+rVV10 relaxation, 2 runs (12 atoms): 8 s (3×3×3 k-mesh, 5 steps) and 25 s (100 k-points, 2 steps) on 16 vCPUs (AMD EPYC).", "r²SCAN+rVV10 single point with band energies, 2 runs (12 atoms, 3×3×3 k-mesh): 9 s (bands at 81 k-points) and 10 s (bands at 60 k-points) on 16 vCPUs (AMD EPYC).", "r²SCAN+rVV10+SOC single point with band energies (12 atoms, 16 k-points, bands at 11 k-points): 21 s on 16 vCPUs (Intel Xeon).", "Together these used 23 vCPU-minutes."]}}